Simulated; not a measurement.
{"formula": "C22H26N4O2S2", "space_group": "P-1", "property": "electric field gradients and quadrupole couplings", "method": {"name": "r²SCAN+rVV10", "program": "dft", "known_error": "In our tests on 74 crystals, 83 quadrupole couplings of various elements lay typically 10% from the measured ones, and within 25% four times in five, though small ones can be far off."}, "notes": ["The gradients are for atoms at rest. Vzz is the tensor's principal value of largest size. A coupling is the size of eQVzz/h, for the isotope's tabulated quadrupole moment Q (Stone, IAEA, INDC(NDS)-0833, 2021). A site's number counts its element's sites in the structure's order.", "Our tests had no ²H, and no ¹⁴N in a molecule. Where water or a CH₃, NH₃ or NH₄ group turns, a measured coupling is an average, and can be far smaller.", "The remaining notes are on the crystal's structure and ground state.", "In a crystal of molecules, the gap in r²SCAN+rVV10 was typically 35 to 45% narrower than by G₀W₀ in our tests."], "caution": "Some of these results are doubtful; see the notes after them.", "structure": {"cell": {"a": 4.685, "b": 9.956, "c": 11.182, "alpha": 96.64, "beta": 95.59, "gamma": 88.99}, "sites": [["C", "2i", 0.0312, 0.2198, 0.3772], ["C", "2i", 0.0323, 0.8106, 0.1061], ["C", "2i", 0.0614, 0.4294, 0.9855], ["C", "2i", 0.057, 0.5251, 0.6996], ["C", "2i", 0.1629, 0.4538, 0.3892], ["C", "2i", 0.1633, 0.6714, 0.0748], ["C", "2i", 0.1828, 0.7607, 0.7152], ["C", "2i", 0.2062, 0.3267, 0.4278], ["C", "2i", 0.2264, 0.6324, 0.7532], ["C", "2i", 0.3546, 0.9323, 0.2681], ["C", "2i", 0.3687, 0.8718, 0.776], ["H", "2i", 0.0667, 0.1211, 0.4083], ["H", "2i", 0.0807, 0.1545, 0.9749], ["H", "2i", 0.1207, 0.1933, 0.8265], ["H", "2i", 0.0958, 0.4241, 0.7252], ["H", "2i", 0.1587, 0.393, 0.0691], ["H", "2i", 0.2356, 0.4342, 0.9275], ["H", "2i", 0.2683, 0.636, 0.1574], ["H", "2i", 0.2956, 0.5382, 0.4299], ["H", "2i", 0.3292, 0.6816, 0.0143], ["H", "2i", 0.3317, 0.9681, 0.0952], ["H", "2i", 0.3731, 0.3091, 0.4985], ["H", "2i", 0.3758, 0.9498, 0.6132], ["H", "2i", 0.3983, 0.618, 0.8227], ["O", "2i", 0.455, 0.8773, 0.8841], ["N", "2i", 0.2476, 0.9112, 0.1532], ["N", "2i", 0.4418, 0.9659, 0.7032], ["S", "2i", 0.2526, 0.8494, 0.3794]], "relaxed_in": "r²SCAN+rVV10", "starting_structure": "a measured one from the Crystallography Open Database"}, "values": {"sites": {"C1": {"Vzz_1e21_V_per_m2": 3.17, "asymmetry": 0.16}, "C2": {"Vzz_1e21_V_per_m2": 3.34, "asymmetry": 0.24}, "C3": {"Vzz_1e21_V_per_m2": -0.42, "asymmetry": 0.39}, "C4": {"Vzz_1e21_V_per_m2": 2.98, "asymmetry": 0.08}, "C5": {"Vzz_1e21_V_per_m2": 3.4, "asymmetry": 0.1}, "C6": {"Vzz_1e21_V_per_m2": -0.69, "asymmetry": 0.86}, "C7": {"Vzz_1e21_V_per_m2": 1.96, "asymmetry": 0.8}, "C8": {"Vzz_1e21_V_per_m2": 3.07, "asymmetry": 0.04}, "C9": {"Vzz_1e21_V_per_m2": 3.1, "asymmetry": 0.18}, "C10": {"Vzz_1e21_V_per_m2": -2.33, "asymmetry": 0.97}, "C11": {"Vzz_1e21_V_per_m2": 3.52, "asymmetry": 0.74}, "H1": {"Vzz_1e21_V_per_m2": 2.75, "asymmetry": 0.06, "isotope": "2H", "quadrupole_coupling_size_MHz": 0.19, "highest_NQR_line_MHz": 0.146}, "H2": {"Vzz_1e21_V_per_m2": 2.67, "asymmetry": 0.08, "isotope": "2H", "quadrupole_coupling_size_MHz": 0.185, "highest_NQR_line_MHz": 0.142}, "H3": {"Vzz_1e21_V_per_m2": 2.67, "asymmetry": 0.07, "isotope": "2H", "quadrupole_coupling_size_MHz": 0.185, "highest_NQR_line_MHz": 0.142}, "H4": {"Vzz_1e21_V_per_m2": 2.86, "asymmetry": 0.05, "isotope": "2H", "quadrupole_coupling_size_MHz": 0.198, "highest_NQR_line_MHz": 0.151}, "H5": {"Vzz_1e21_V_per_m2": 2.7, "asymmetry": 0.03, "isotope": "2H", "quadrupole_coupling_size_MHz": 0.187, "highest_NQR_line_MHz": 0.141}, "H6": {"Vzz_1e21_V_per_m2": 2.73, "asymmetry": 0.03, "isotope": "2H", "quadrupole_coupling_size_MHz": 0.189, "highest_NQR_line_MHz": 0.143}, "H7": {"Vzz_1e21_V_per_m2": 2.69, "asymmetry": 0.02, "isotope": "2H", "quadrupole_coupling_size_MHz": 0.186, "highest_NQR_line_MHz": 0.141}, "H8": {"Vzz_1e21_V_per_m2": 2.9, "asymmetry": 0.05, "isotope": "2H", "quadrupole_coupling_size_MHz": 0.2, "highest_NQR_line_MHz": 0.153}, "H9": {"Vzz_1e21_V_per_m2": 2.73, "asymmetry": 0.03, "isotope": "2H", "quadrupole_coupling_size_MHz": 0.189, "highest_NQR_line_MHz": 0.143}, "H10": {"Vzz_1e21_V_per_m2": 3.1, "asymmetry": 0.19, "isotope": "2H", "quadrupole_coupling_size_MHz": 0.215, "highest_NQR_line_MHz": 0.171}, "H11": {"Vzz_1e21_V_per_m2": 2.82, "asymmetry": 0.06, "isotope": "2H", "quadrupole_coupling_size_MHz": 0.195, "highest_NQR_line_MHz": 0.149}, "H12": {"Vzz_1e21_V_per_m2": 3.23, "asymmetry": 0.19, "isotope": "2H", "quadrupole_coupling_size_MHz": 0.223, "highest_NQR_line_MHz": 0.178}, "H13": {"Vzz_1e21_V_per_m2": 2.89, "asymmetry": 0.06, "isotope": "2H", "quadrupole_coupling_size_MHz": 0.2, "highest_NQR_line_MHz": 0.153}, "O": {"Vzz_1e21_V_per_m2": -15.3, "asymmetry": 0.17, "isotope": "17O", "quadrupole_coupling_size_MHz": 9.48, "highest_NQR_line_MHz": 2.83}, "N1": {"Vzz_1e21_V_per_m2": -6.15, "asymmetry": 0.5, "Vzz_axis": "at 90° to the line to its nearest atom, an H", "isotope": "14N", "quadrupole_coupling_size_MHz": 3.04, "highest_NQR_line_MHz": 2.66}, "N2": {"Vzz_1e21_V_per_m2": -6.9, "asymmetry": 0.39, "Vzz_axis": "at 86° to the line to its nearest atom, an H", "isotope": "14N", "quadrupole_coupling_size_MHz": 3.41, "highest_NQR_line_MHz": 2.89}, "S": {"Vzz_1e21_V_per_m2": 20.4, "asymmetry": 0.75, "isotope": "33S", "quadrupole_coupling_size_MHz": 34.3, "highest_NQR_line_MHz": 18.7}}}, "ground_state": {"method": "r²SCAN+rVV10", "program": "dft", "energy_above_hull_meV_per_atom": 147, "magnetic_order": "none"}, "notes_on_the_results": {"notes": ["By Löwdin's projections, N1's p orbital along the axis of Vzz holds 1.55 electrons, and the two across it 1.24 each on average; N2's p orbital along the axis of Vzz holds 1.57 electrons, and the two across it 1.24 each on average. These counts move charge from anions to cations, so they compare only between sites with like neighbours, and to about 0.03 electron. In our tests such counts followed large changes of a gradient, but not always those of about 10%.", "Where the asymmetry is near 1, Vzz's sign and axis say little.", "The remaining notes are on the crystal's structure and ground state.", "Its volume ends 6% smaller than in the measured structure from which it began. The calculation leaves out thermal and zero-point expansion."]}, "run_times": {"this_property": ["r²SCAN+rVV10 single point with electric field gradients (56 atoms, 84 k-points): 23 s on 16 vCPUs (AMD EPYC).", "r²SCAN+rVV10 single point (56 atoms, 84 k-points): 40 s on 16 vCPUs (AMD EPYC).", "Together these used 17 vCPU-minutes."]}}